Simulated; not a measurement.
{"formula": "C5H8IN3", "space_group": "P2_1/c", "property": "relaxed structure and formation energy", "method": {"name": "r²SCAN+rVV10", "program": "dft", "known_error": "On molecular and organic crystals with hydrogen in our tests, none with a Hubbard U, it put 14 formation energies 0.1 eV per atom below their measured enthalpies, and made volumes 5% too small, on average. Its competing phases and elements may have used any of our builds. Put on one zero, their energies agreed within 0.13 meV per atom in nine of ten, but about one magnetic run in fifty ended in another state."}, "notes": ["The values with spin–orbit coupling rest on a further run, with no atom moved. All the others leave it out.", "The hull is built from a list of measured and predicted phases of these elements, in the same method. Most of those were relaxed by a learned potential and then loosely by DFT, which in a few left the potential's cell as it was.", "The formation energy leaves out zero-point energy, which matters with so much hydrogen, and in our tests those of compounds rich in N–H bonds lay 0.06 to 0.19 eV per atom below their measured enthalpies.", "The cohesive energy is relative to free atoms, and not to free molecules.", "An organic compound can lie far above the hull and still keep, since its bonds change only over high barriers.", "The groups are judged by their atoms' distances, and leave out bonds to metals.", "A label such as C1 counts that element's sites, in the structure's order.", "The formation energy is relative to graphite, H₂ molecules, N₂ molecules and solid I₂.", "Our list of phases has no other structure of this formula, so none was compared.", "In a crystal of molecules, the gap in r²SCAN+rVV10 was typically 35 to 45% narrower than by G₀W₀ in our tests.", "With spin–orbit coupling a gap in r²SCAN+rVV10 is usually too narrow, so it needn't be nearer the real one than the gap without."], "structure": {"cell": {"a": 6.882, "b": 13.16, "c": 10.755, "beta": 129.46}, "sites": [["C", "4e", 0.0536, 0.1154, 0.3094], ["C", "4e", 0.0729, 0.5975, 0.1325], ["C", "4e", 0.1023, 0.2461, 0.5195], ["C", "4e", 0.1719, 0.648, 0.96], ["C", "4e", 0.2205, 0.2365, 0.9517], ["H", "4e", 0.037, 0.0619, 0.2262], ["H", "4e", 0.0339, 0.6247, 0.8345], ["H", "4e", 0.1297, 0.206, 0.1111], ["H", "4e", 0.2, 0.5345, 0.1681], ["H", "4e", 0.2602, 0.7189, 0.9674], ["H", "4e", 0.3136, 0.5892, 0.0298], ["H", "4e", 0.3522, 0.0949, 0.0515], ["H", "4e", 0.4329, 0.1379, 0.9359], ["N", "4e", 0.0432, 0.6649, 0.0266], ["N", "4e", 0.1968, 0.1971, 0.3484], ["N", "4e", 0.358, 0.1523, 0.9908], ["I", "4e", 0.3651, 0.5794, 0.697]], "relaxed_in": "r²SCAN+rVV10", "before_relaxation": {"source": "a measured one from the Crystallography Open Database", "space_group": "P2_1/c", "cell": {"a": 6.976, "b": 13.297, "c": 10.804, "beta": 129.26}, "sites": [["C", "4e", 0.0581, 0.1169, 0.3093], ["C", "4e", 0.069, 0.5987, 0.1357], ["C", "4e", 0.0943, 0.2476, 0.5129], ["C", "4e", 0.1835, 0.6506, 0.9716], ["C", "4e", 0.216, 0.2357, 0.9487], ["H", "4e", 0.0447, 0.0692, 0.2387], ["H", "4e", 0.0676, 0.6288, 0.8598], ["H", "4e", 0.1132, 0.2066, 0.0874], ["H", "4e", 0.1695, 0.5405, 0.168], ["H", "4e", 0.2626, 0.7137, 0.9786], ["H", "4e", 0.3102, 0.5989, 0.0355], ["H", "4e", 0.342, 0.099, 0.033], ["H", "4e", 0.405, 0.138, 0.935], ["N", "4e", 0.047, 0.6666, 0.0332], ["N", "4e", 0.2012, 0.1982, 0.3489], ["N", "4e", 0.3497, 0.152, 0.9872], ["I", "4e", 0.3759, 0.5775, 0.7006]]}}, "values": {"formation_energy_eV_per_atom": -0.106, "energy_above_hull_meV_per_atom": 190, "cohesive_energy_eV_per_atom": 4.4, "band_gap_eV": 2.07, "gap_is_direct": true, "least_direct_gap_eV": 2.07, "density_g_per_cm3": 2.09, "volume_Å3_per_atom": 11.06, "magnetic_order": "none", "formation_energy_with_spin_orbit_eV_per_atom": -0.104, "band_gap_with_spin_orbit_eV": 1.94, "least_direct_gap_with_spin_orbit_eV": 1.94, "covalent_groups_of_non_metals_per_formula_unit": {"C5H8N3": 1}, "dimensions_of_bonding": 0, "is_polar": false, "nearest_neighbours_Å": {"H–N": 1.02, "C–H": 1.08, "C–N": 1.33, "H–I": 2.66}, "neighbours": {"C1, C2 and C3": "1 H at 1.08 to 1.09 Å, 1 N at 1.33 to 1.35 Å and 1 C at 1.38 to 1.41 Å (N–C–C 118 to 123°)", "C4": "3 H at 1.09 Å and 1 N at 1.47 Å", "C5": "2 N at 1.34 Å and 1 C at 1.41 Å", "H1, H2, H3, H4, H5 and H6": "1 C at 1.08 to 1.09 Å", "H7 and H8": "1 N at 1.02 Å, facing 1 I at 2.66 to 2.75 Å (N–H···I 171 to 174°)", "N1": "3 C (1 at 1.33, 1 at 1.35 and 1 at 1.47 Å)", "N2": "2 C at 1.33 and 1.34 Å (118° apart)", "N3": "2 H at 1.02 Å (118° apart) and 1 C at 1.34 Å", "I": "1 H at 2.66 Å"}, "lowest_mixture_of_other_formulas": [{"formula": "NH4I", "space_group": "P4/nmm", "share_of_atoms": 0.353, "formation_energy_eV_per_atom": -0.499, "structure_is_from": "the Materials Project"}, {"formula": "C", "share_of_atoms": 0.265}, {"formula": "NH3", "space_group": "P2_13", "share_of_atoms": 0.235, "formation_energy_eV_per_atom": -0.365, "structure_is_from": "the Materials Project"}, {"formula": "C3H6N6", "space_group": "P2_1/c", "share_of_atoms": 0.147, "formation_energy_eV_per_atom": -0.23}], "energy_above_that_mixture_meV_per_atom": 190}, "measured": ["Measured at 100 K: a = 6.976 Å, b = 13.297 Å, c = 10.804 Å and β = 129.26° (Foucher et al., Acta Crystallographica E, 2009; COD 2224783). The relaxed volume is 3.1% smaller. In the measured cell, the relaxed fractional coordinates put every atom but H within 0.11 Å of its measured place, and every H within 0.23 Å. A measured place of H is often rough, above all where it was found with X-rays, which hardly see H and put it too near the atom that it is bonded to.", "Measured: volume 11.41 Å³/atom (100 K, diffraction)."], "notes_on_the_results": {"notes": ["DFT reaches this structure both by itself and after a learned potential has taken the relaxation's first steps. No distortion of lower symmetry was looked for, except any that an order of spins or orbitals brings, so the crystal may be unstable against one.", "The strongest bonds, judged by their lengths, form separate C₅H₈N₃ groups and single I atoms, and the shortest contact between those is H–N at 2.29 Å. That joins two of one kind of part, and not parts of different kinds. Between atoms other than H it is C–N at 3.25 Å.", "The relaxed crystal is itself among the listed phases, and the Materials Project or the COD lists a sample in its space group.", "No moments survive from a start with parallel spins.", "The band gap is direct, at Γ."]}, "run_times": {"relaxation_and_ground_state": ["The learned potential PET-MAD, first guess at the structure, which DFT may not use (68 atoms): 39 s on 4 vCPUs (Intel Xeon).", "r²SCAN+rVV10 single point, 3 runs (68 atoms): from 7 s (8 k-points) to 13 s (18 k-points, spin-polarised) on 16 vCPUs (AMD EPYC), summing to 31 s.", "r²SCAN+rVV10 relaxation, 4 runs (68 atoms): from 26 s (48 k-points, 2 steps) to 81 s (12 k-points, 14 steps) on 16 vCPUs (Intel Xeon), summing to 3.0 min.", "r²SCAN+rVV10 single point with band energies, 2 runs (68 atoms, 18 k-points): 15 s (bands at 16 k-points) and 17 s (bands at 46 k-points) on 16 vCPUs (AMD EPYC).", "r²SCAN+rVV10+SOC single point with band energies, 2 runs (68 atoms, 8 k-points): 18 s (with a search for the band edges over many further k-points) and 27 s (bands at 12 k-points) on 16 vCPUs (AMD EPYC).", "Together these used 80 vCPU-minutes."]}}